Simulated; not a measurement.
{"formula": "SmCrGe3", "space_group": "P6_3/mmc", "property": "magnetic moments under pressure", "method": {"name": "r²SCAN, from cells of slightly less and more volume with the shape and atoms relaxed, at 0 K", "program": "our DFT code", "known_error": "In our tests of r²SCAN on three strongly magnetic metals, the net moment's fall with pressure was within 12% of the measured one in two of them, but three times too small in YFe₂, and in 29 crystals whose d ln m/d ln V was 1 or more, another meta-GGA found no magnetic order in half, and typically differed by a factor of two in the rest; none of those tests used our PAW files with 4f in the core."}, "notes": ["The remaining notes are on the crystal's structure and ground state.", "Sm is calculated as trivalent, with its 4f electrons held in the core, so their moment and levels are left out. Its PAW file is pslibrary's, regenerated with an added f projector that was set by agreement with VASP.", "r²SCAN puts the magnetic metals Cr, Fe and Co too low in energy beside many of their compounds, so one that has been made can seem unstable, most of all where that element is among its competing phases.", "r²SCAN can give a metal moments that are too large, or that the real one lacks, and can choose the wrong order."], "values": {"log_moment_slope_with_log_volume": 1.48, "hydrostatic_bulk_modulus_GPa": 83.9}, "structure": {"cell": {"a": 6.114, "c": 5.832}, "sites": [["Sm", "2c", "1/3", "2/3", 0.25], ["Cr", "2a", 0, 0, 0], ["Ge", "6h", 0.8045, 0.609, 0.25]], "relaxed_in": "r²SCAN", "starting_structure": "a calculated one from the Materials Project"}, "ground_state": {"method": "r²SCAN", "program": "our DFT code", "energy_above_hull_meV_per_atom": 60, "magnetic_order_without_4f_moments": "antiferromagnetic"}, "notes_on_the_results": {"notes": ["With 2% less and more volume (steps of 0.02 in ln V), and the shape and atoms relaxed, in the same magnetic order, the pressure changes by +1.76 and −1.59 GPa, which is a bulk modulus of 83.9 GPa. Each 1% of volume changes a by 0.26% and c by 0.48%.", "The integral of the spin density's size, which is 0.69 μB per atom, changes by −2.99% when squeezed and by +2.92% when stretched, so d ln m/d ln V is 1.48."]}, "run_times": {"this_property": ["Our DFT code, r²SCAN relaxation in a fixed cell, 5 runs (20 atoms, 320 k-points, spin-polarised): from 59 s (2 steps) to 1.8 min (3 steps) on 16 vCPUs (AMD EPYC), summing to 7.0 min."]}}